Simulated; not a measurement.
{"formula": "C6H4O2N2", "space_group": "P-1", "property": "effective masses", "method": {"name": "r²SCAN+rVV10 without spin–orbit coupling or phonons, as the bare bands' conductivity masses, averaged over each edge's carriers at 300 K", "program": "The DFT code and BoltzTraP2 26.3.1"}, "notes": ["A carrier's mass is the harmonic mean over directions.", "The distance to the next band is the least at one k-point, among the states within 0.1 eV of the edge.", "Coordinates of k are in the reciprocal axes of the conventional cell.", "The remaining notes are on the crystal's structure and ground state.", "In a crystal of molecules, the gap in r²SCAN+rVV10 was typically 35 to 45% narrower than by G₀W₀ in our tests."], "structure": {"cell": {"a": 6.554, "b": 7.179, "c": 7.492, "alpha": 115.45, "beta": 97.68, "gamma": 110.8}, "sites": [["C", "2i", 0.0403, 0.4051, 0.168], ["C", "2i", 0.1113, 0.965, 0.2312], ["C", "2i", 0.1231, 0.1587, 0.8703], ["C", "2i", 0.2012, 0.7224, 0.9377], ["C", "2i", 0.2031, 0.3496, 0.0775], ["C", "2i", 0.2725, 0.9069, 0.1367], ["H", "2i", 0.1783, 0.1122, 0.3899], ["H", "2i", 0.2435, 0.1146, 0.797], ["H", "2i", 0.3188, 0.6717, 0.8638], ["H", "2i", 0.4561, 1.013, 0.2273], ["O", "2i", 0.1166, 0.7166, 0.5037], ["O", "2i", 0.4034, 0.649, 0.3863], ["N", "2i", 0.1616, 0.5926, 0.36], ["N", "2i", 0.4189, 0.4951, 0.2088]], "relaxed_in": "r²SCAN+rVV10", "starting_structure": "a measured one from the Crystallography Open Database"}, "values": {"electron_mass_mₑ": 3.3, "electron_masses_by_direction_mₑ": {"at 16° from [111]": 2.1, "at 8° from [10−1]": 3.8, "at 8° from b": 5.5}, "electron_density_of_states_mass_mₑ": 3.2, "effective_density_of_conduction_states_at_300_K_per_cm3": 1.4e+20, "conduction_bottom_at": "zone-boundary point k = (0.5, 0, 0)", "distance_to_the_next_conduction_band_eV": 0.18, "hole_mass_mₑ": 12, "hole_masses_by_direction_mₑ": {"at 14° from [110]": 6.6, "at 16° from the normal to the ab plane": 14, "at 10° from [1−10]": 38}, "hole_density_of_states_mass_mₑ": 12, "effective_density_of_valence_states_at_300_K_per_cm3": 1.1e+21, "valence_top_at": "near k = (0.31, 0.2, −0.38)", "distance_to_the_next_valence_band_eV": 0.09}, "ground_state": {"method": "r²SCAN+rVV10", "program": "dft", "energy_above_hull_meV_per_atom": 565, "magnetic_order": "none"}, "notes_on_the_results": {"notes": ["The remaining notes are on the crystal's structure and ground state.", "Another structure of this formula, a measured one (COD 2101803) in space group Fdd2, made of separate C₆H₄O₂N₂ molecules whose atoms are bonded differently, lies 161 meV per atom below the crystal."], "on_the_method": {"known_error": "We have no test on crystals of molecules or on bands as narrow as its electrons' and holes', whose masses depend strongly on the functional, and whose real carriers often hop as small polarons."}}, "run_times": {"this_property": ["r²SCAN+rVV10 single point with band energies, 5 runs (28 atoms, 36 k-points): from 6 s (bands at 1 k-point) to 17 s (bands at 320 k-points) on 16 vCPUs (AMD EPYC), summing to 63 s.", "BoltzTraP2, band interpolation and Boltzmann transport (28 atoms, 4 bands, 374 irreducible k-points): 3 s on 4 vCPUs (AMD EPYC).", "Together these used 17 vCPU-minutes."]}}